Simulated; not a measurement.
{"formula": "MnGaAlO4", "space_group": "Cmcm", "property": "phonon spectrum", "method": {"name": "harmonic phonons by finite displacements in r²SCAN+U", "program": "The DFT code for the forces and phonopy 4.13 for the interpolation, with our own scripts for the force constants and sums", "known_error": "In our tests of r²SCAN on magnetic insulators, mostly with a U, the highest optical frequency at Γ, without any longitudinal shift, was typically 1% from the measured one and at worst 35% (17 crystals), and the entropy, which lacks the spins' part, up to 22% too low (4)."}, "notes": ["The force constants are from frozen waves at 6 distinct wavevectors, on a superlattice that is at least 10 Å across.", "The LO–TO splitting is from Born charges and ε∞ found by perturbation theory with PBEsol+U, on the crystal as relaxed in PBEsol+U, with a U of 3.9 eV on Mn, so the longitudinal modes and the highest frequency are less sure than the rest.", "The optical frequencies at Γ are without the shift of the longitudinal modes.", "The sums over the modes are given whether or not the crystal survives to each temperature, and leave out anharmonicity, thermal expansion and the spins' part.", "An instability between the calculated wavevectors could be missed, as could a weak one to a uniform strain.", "The Debye temperature is that of a Debye spectrum with the same mean frequency, and can lie far from the usual one, which rests on the sound waves.", "The dispersion's lines are in the reciprocal axes of the conventional cell, and run from Γ up to the wave that doubles the primitive cell. A point with * is interpolated, which is least sure for the lowest branches, and can make a real mode imaginary. At ζ = 0 the longitudinal modes have their shift for that direction.", "Wavevectors q are in the reciprocal axes of the conventional cell. After ≡ comes the shortest equivalent one.", "The remaining notes are on the crystal's structure and ground state.", "In our tests on oxides of divalent Mn or Ni, the gap in r²SCAN with a U was mostly too narrow, by up to 1.8 eV.", "r²SCAN+U can choose the wrong magnetic order, or give one to a crystal that really has none."], "values": {"has_imaginary_modes": false, "highest_frequency_cm-1": 864, "optical_frequencies_at_gamma_cm-1": [68, 123, 148, 153, 169, 173, 180, 183, 203, 218, 234, 240, 247, 306, 310, 333, 346, 346, 357, 358, 378, 393, 476, 481, 494, 531, 572, 586, 595, 598, 604, 604, 632, 671, 690, 754, 758, 760, 800], "highest_longitudinal_frequency_at_gamma_cm-1": 864, "frequencies_at_zone_boundary_cm-1": {"q = (1, 0, 0) ≡ (0, 1, 0)": [56, 91, 119, 129, 135, 140, 150, 154, 155, 169, 171, 177, 212, 230, 251, 253, 254, 276, 304, 313, 347, 382, 387, 404, 404, 483, 485, 486, 556, 562, 588, 600, 605, 618, 626, 655, 709, 735, 754, 756, 784, 796], "q = (0, 0, 1/2)": [64, 64, 101, 101, 169, 169, 180, 180, 189, 189, 204, 204, 232, 232, 259, 259, 307, 307, 328, 328, 354, 354, 356, 356, 459, 459, 486, 486, 533, 533, 586, 586, 599, 599, 627, 627, 683, 683, 752, 752, 852, 852], "q = (1/2, 1/2, 0)": [72, 83, 119, 122, 126, 143, 150, 158, 168, 170, 197, 214, 232, 256, 265, 266, 285, 297, 311, 335, 338, 361, 375, 384, 404, 484, 500, 504, 539, 566, 590, 590, 597, 609, 659, 660, 686, 733, 754, 755, 767, 797], "q = (1, 0, 1/2) ≡ (0, 1, 1/2)": [107, 107, 129, 129, 149, 149, 173, 173, 184, 184, 196, 196, 220, 220, 244, 244, 304, 304, 307, 307, 355, 355, 383, 383, 426, 426, 486, 486, 561, 561, 581, 581, 611, 611, 628, 628, 725, 725, 754, 754, 810, 810], "q = (1/2, 1/2, 1/2)": [122, 122, 140, 140, 153, 153, 168, 168, 188, 188, 224, 224, 228, 228, 277, 277, 293, 293, 322, 322, 352, 352, 369, 369, 431, 431, 497, 497, 552, 552, 571, 571, 614, 614, 652, 652, 696, 696, 754, 754, 818, 818]}, "dispersion_cm-1": {"(ζ, 0, 0)": {"ζ = 0": [0, 0, 0, 68, 123, 148, 153, 169, 173, 183, 203, 211, 234, 240, 247, 276, 306, 313, 333, 346, 346, 357, 358, 378, 393, 481, 494, 505, 531, 572, 586, 595, 598, 604, 632, 671, 690, 724, 754, 758, 760, 800], "ζ = 1/2*": [58, 84, 97, 120, 125, 135, 147, 163, 169, 178, 195, 237, 244, 257, 260, 264, 281, 298, 302, 328, 341, 361, 367, 400, 402, 480, 497, 502, 536, 575, 587, 599, 600, 618, 640, 673, 678, 730, 754, 756, 776, 787], "ζ = 1": [56, 91, 119, 129, 135, 140, 150, 154, 155, 169, 171, 177, 212, 230, 251, 253, 254, 276, 304, 313, 347, 382, 387, 404, 404, 483, 485, 486, 556, 562, 588, 600, 605, 618, 626, 655, 709, 735, 754, 756, 784, 796]}, "(0, ζ, 0)": {"ζ = 0": [0, 0, 0, 68, 123, 148, 153, 169, 173, 180, 183, 203, 218, 234, 247, 259, 306, 310, 333, 346, 346, 358, 378, 378, 393, 476, 481, 494, 531, 586, 595, 596, 604, 604, 632, 650, 690, 728, 754, 758, 760, 826], "ζ = 1/2*": [43, 65, 88, 129, 137, 144, 151, 163, 164, 170, 179, 191, 205, 226, 234, 249, 284, 297, 322, 324, 364, 373, 376, 390, 395, 477, 485, 493, 540, 579, 590, 598, 600, 613, 626, 661, 697, 733, 754, 756, 766, 816], "ζ = 1": [56, 91, 119, 129, 135, 140, 150, 154, 155, 169, 171, 177, 212, 230, 251, 253, 254, 276, 304, 313, 347, 382, 387, 404, 404, 483, 485, 486, 556, 562, 588, 600, 605, 618, 626, 655, 709, 735, 754, 756, 784, 796]}, "(0, 0, ζ)": {"ζ = 0": [0, 0, 0, 68, 123, 152, 153, 169, 175, 180, 183, 203, 218, 234, 240, 247, 310, 333, 346, 346, 356, 357, 358, 378, 421, 476, 481, 494, 531, 572, 594, 595, 598, 604, 604, 632, 671, 690, 758, 760, 800, 864], "ζ = 1/4*": [30, 50, 101, 109, 143, 144, 164, 169, 176, 184, 202, 209, 221, 224, 237, 269, 300, 320, 340, 350, 351, 357, 357, 365, 432, 477, 479, 492, 531, 554, 586, 594, 596, 602, 615, 634, 675, 689, 750, 758, 824, 863], "ζ = 1/2": [64, 64, 101, 101, 169, 169, 180, 180, 189, 189, 204, 204, 232, 232, 259, 259, 307, 307, 328, 328, 354, 354, 356, 356, 459, 459, 486, 486, 533, 533, 586, 586, 599, 599, 627, 627, 683, 683, 752, 752, 852, 852]}}, "density_of_states": {"bin_width_cm-1": 50, "percent_of_modes": [0, 3, 10, 13, 8, 7, 7, 9, 2, 6, 3, 8, 7, 4, 3, 6, 3, 0]}, "mean_frequency_cm-1": 396, "mean_frequency_by_element_cm-1": {"Mn": 189, "Ga": 243, "Al": 464, "O": 470}, "debye_temperature_of_the_mean_frequency_K": 761, "widest_gap_cm-1": 24, "branch_groups": [{"branches": 28, "range_cm-1": [0, 506], "kinetic_energy_percent": {"O": 48, "Mn": 21, "Ga": 19, "Al": 12}}, {"branches": 10, "range_cm-1": [530, 735], "kinetic_energy_percent": {"O": 79, "Al": 14}}, {"branches": 4, "range_cm-1": [749, 864], "kinetic_energy_percent": {"O": 69, "Al": 29}}], "zero_point_energy_meV_per_atom": 73.7, "vibrational_free_energy_meV_per_atom": {"50 K": 74, "100 K": 72, "200 K": 65, "298 K": 50, "600 K": -29, "1000 K": -188}, "vibrational_entropy_J_per_K_mol_atoms": {"50 K": 0.8, "100 K": 3.8, "200 K": 11.0, "298 K": 17.4, "600 K": 31.9, "1000 K": 44.0}, "isochoric_heat_capacity_J_per_K_mol_atoms": {"50 K": 2.2, "100 K": 6.9, "200 K": 14.0, "298 K": 18.1, "600 K": 22.7, "1000 K": 24.1}, "isochoric_specific_heat_at_298_K_J_per_g_K": 0.588, "mean_on_site_force_constant_N_per_m": {"Mn": 133, "Ga": 360, "Al": 426, "O": 245}, "rms_displacement_along_one_axis_at_298_K_Å": {"Mn": 0.077, "Ga": 0.074, "Al": 0.071, "O": 0.08}, "rms_displacement_along_one_axis_at_0_K_Å": {"Mn": 0.043, "Ga": 0.038, "Al": 0.044, "O": 0.054}, "rms_displacement_by_axis_at_298_K_Å": {"Mn": {"a": 0.081, "b": 0.075, "c": 0.076}, "Ga": {"a": 0.082, "b": 0.065, "c": 0.073}, "Al": {"a": 0.075, "b": 0.065, "c": 0.072}, "O": {"a": 0.087, "b": 0.073, "c": 0.08}}}, "structure": {"cell": {"a": 5.855, "b": 8.893, "c": 6.055}, "sites": [["Mn", "4a", 0, 0, 0], ["Ga", "4c", 0, 0.3493, 0.25], ["Al", "4c", 0, 0.6462, 0.25], ["O", "8f", 0, 0.2448, 0.5089], ["O", "8g", 0.2229, 0.506, 0.25]], "relaxed_in": "r²SCAN+U (U = 1.7 eV on Mn)", "starting_structure": "a calculated one from the Alexandria database"}, "ground_state": {"method": "r²SCAN+U", "program": "dft", "energy_above_hull_meV_per_atom": 106, "magnetic_order": "antiferromagnetic"}, "notes_on_the_results": {"notes": ["The zone's boundary is listed only where a wave doubles the cell. The softest mode there has 49% of its kinetic energy on Ga, 28% on O and 16% on Al, and moves the atoms mostly along c.", "The forces are those of its calculated antiferromagnetic order at 0 K."]}, "run_times": {"this_property": ["r²SCAN+U single point, 64 runs (spin-polarised): from 17 s (14 atoms, 192 k-points) to 86 s (28 atoms, 96 k-points) on 16 vCPUs, summing to 47 min.", "PBEsol+U single point (14 atoms, 60 k-points, spin-polarised): 13 s on 4 vCPUs (Intel Xeon).", "PBEsol+U single point (14 atoms, 240 k-points, spin-polarised): 11 s on 16 vCPUs (Intel Xeon).", "PBEsol+U relaxation (14 atoms, 60 k-points, spin-polarised, 6 steps): 10 s on 16 vCPUs (Intel Xeon).", "PBEsol+U single point with band energies, 2 runs (14 atoms, 240 k-points, spin-polarised): 9 s (bands at 10 k-points) and 20 s (bands at 129 k-points) on 16 vCPUs (Intel Xeon).", "PBEsol+U DFPT permittivity and Born charges with their ground state (14 atoms, 144 k-points, further k-points of its own for the field's response, spin-polarised): 68 s on 16 vCPUs (Intel Xeon).", "phonopy, phonon spectrum and thermal properties from given force constants (14 atoms): 7 s on 4 vCPUs (Intel Xeon).", "phonopy, phonon density of states from given force constants (14 atoms): 3 s on 4 vCPUs (Intel Xeon).", "phonopy, phonon dispersion from given force constants (14 atoms): 1 s on 4 vCPUs (Intel Xeon).", "Together these used 13 vCPU-hours."]}}